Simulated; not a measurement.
{"formula": "NaLi2TlCl6", "space_group": "R3", "property": "electric field gradients and quadrupole couplings", "method": {"name": "r²SCAN", "program": "dft", "known_error": "In our tests on 74 crystals, 83 quadrupole couplings of various elements lay typically 10% from the measured ones, and within 25% four times in five, though small ones can be far off."}, "notes": ["The gradients are for atoms at rest. Vzz is the tensor's principal value of largest size. A coupling is the size of eQVzz/h, for the isotope's tabulated quadrupole moment Q (Stone, IAEA, INDC(NDS)-0833, 2021). A site's number counts its element's sites in the structure's order.", "Spin–orbit coupling is left out, which can move the gradients at and beside Tl. In our tests it moved some heavy elements' by next to nothing, and Bi's in Bi₂Se₃ by over half.", "We haven't compared a gradient at Tl with measurement, so the known error doesn't cover it.", "The remaining notes are on the crystal's structure and ground state.", "The gap of a halide in r²SCAN is typically 25 to 35% too narrow, by our tests."], "values": {"sites": {"Na": {"Vzz_1e21_V_per_m2": 0.21, "asymmetry": 0.0, "isotope": "23Na", "quadrupole_coupling_size_MHz": 0.523, "highest_NQR_line_MHz": 0.261}, "Li1": {"Vzz_1e21_V_per_m2": 0.015, "asymmetry": 0.0, "isotope": "7Li", "quadrupole_coupling_size_MHz": 0.015, "highest_NQR_line_MHz": 0.007}, "Li2": {"Vzz_1e21_V_per_m2": 0.007, "asymmetry": 0.0, "isotope": "7Li", "quadrupole_coupling_size_MHz": 0.0064, "highest_NQR_line_MHz": 0.0032}, "Tl": {"Vzz_1e21_V_per_m2": 1.18, "asymmetry": 0.0}, "Cl1": {"Vzz_1e21_V_per_m2": 14.3, "asymmetry": 0.31, "Vzz_axis": "towards a neighbouring Tl", "isotope": "35Cl", "quadrupole_coupling_size_MHz": 28.3, "highest_NQR_line_MHz": 14.3}, "Cl2": {"Vzz_1e21_V_per_m2": 10.5, "asymmetry": 0.44, "Vzz_axis": "towards a neighbouring Tl", "isotope": "35Cl", "quadrupole_coupling_size_MHz": 20.8, "highest_NQR_line_MHz": 10.7}}}, "structure": {"cell": {"a": 6.58, "c": 18.094}, "sites": [["Na", "3a", 0, 0, 0], ["Li", "3a", 0, 0, 0.2006], ["Li", "3a", 0, 0, 0.7025], ["Tl", "3a", 0, 0, 0.5094], ["Cl", "9b", 0.0156, 0.3437, 0.773], ["Cl", "9b", 0.0456, 0.7002, 0.2703]], "relaxed_in": "r²SCAN", "starting_structure": "a calculated one from the Alexandria database"}, "ground_state": {"method": "r²SCAN", "program": "dft", "energy_above_hull_meV_per_atom": 10, "magnetic_order": "none"}, "notes_on_the_results": {"notes": ["By Löwdin's projections, Cl1's p orbital along the axis of Vzz holds 1.68 electrons, and the two across it 1.93 each on average; Cl2's p orbital along the axis of Vzz holds 1.72 electrons, and the two across it 1.93 each on average. These counts move charge from anions to cations, so they compare only between sites with like neighbours, and to about 0.03 electron. In our tests such counts followed large changes of a gradient, but not always those of about 10%."]}, "run_times": {"this_property": ["r²SCAN single point with electric field gradients (10 atoms, 200 k-points): 15 s on 4 vCPUs (Intel Xeon).", "r²SCAN single point (10 atoms, 200 k-points): 26 s on 4 vCPUs (Intel Xeon).", "Together these used 2.7 vCPU-minutes."]}}